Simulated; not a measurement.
{"subject": "Segregation of Ta in place of Ti to the (131) twin boundary of TiSi2 (C54)", "series": ["Guests in place of Ti at the (131) twin boundary of TiSi2 (C54), in which the guest changes", "Ta in place of Ti at the grain boundaries of TiSi2 (C54), in which the boundary changes"], "method": "Plane-wave PAW r²SCAN, at a cutoff of 360 eV, with no spin–orbit coupling, zero-point energy or entropy. The periodic cell has 144 sites and one guest for every 0.73 nm² of the boundary, 8.3 Å from its images. Its size is fixed, and its second boundary, whose atoms are held, is 13.7 Å away. The learned potential PET-MAD proposed forms at the boundary from 48 starts. r²SCAN relaxed 8 of those forms, mostly the likeliest to be lowest. The perfect crystal, in a cell of 96 sites, was searched likewise. Throughout, the perfect crystal included, the guest replaces one Ti atom. It may prefer another sort of site, which isn't compared here. A guest beside a vacancy wasn't tried, and a large one may lie lower there. Relaxations ran to 0.015 eV/Å, looser than the program's default, on 5 k-points with a Gaussian smearing of 0.25 eV. Each energy is a single point on 27 k-points, at a smearing of 0.15 eV, with a search for lower electronic states, extrapolated to no smearing. In those the program solves a few k-points and interpolates to the rest, which isn't its default, and the search's trials take a coarser mesh. The other cells' meshes are about as dense. The other methods are such single points on r²SCAN's lowest structures, scaled to their own volume of TiSi2: PBEsol (330 eV, lengths × 0.996) and RPBE (330 eV, lengths × 1.0114). Neighbours are an element's atoms up to 1.25 times as far as its nearest. A segregation energy is a form's energy less that of the guest's lowest form in the perfect crystal, so a negative one means that the boundary binds it. Whether the guest would dissolve or precipitate isn't tested.", "known_errors": "In our tests on 6 cases in conducting compounds, twice the area moved the lowest segregation energy by 0.03 eV on average (3% of the mean size, and at most 0.05 eV), and the change in the work of separation by 0.02 eV on average (2% of the mean size, and at most 0.03 eV). Harder searches on other potentials found a form over 0.05 eV lower, in the bulk or at the boundary, in 1 of 20 random cases, and on the faces in 1 of 20. The wider cells were of NiAl, RuAl and TiN, the searches were in those, ZrN and TaN, and neither had a silicide or an antisite.", "lab_check": "Too few measurements could be compared to pass or fail our segregation energies in conducting compounds. Against the only one, a loosely measured free energy in NiAl, r²SCAN bound the guest too strongly, by 438% of the measured size.", "clean_boundary": {"method": "r²SCAN", "crystal": "C54", "disorientation_deg": 66.71, "energy_J_m2": 0.543, "excess_volume_A": -0.03, "work_of_separation_J_m2": 3.09, "roomiest_hole_radius_A": 1.89, "roomiest_hole_radius_in_the_bulk_A": 1.74, "repeat_in_coincidence_cells": 1, "found_by": "A search of 1,175 trials on interatomic potentials, ranked by the learned PET-MAD, varied the grains' slide, the boundary's number of atoms and its repeat, at the crystal's composition. r²SCAN relaxed the lowest candidates, and this is the lowest of those that ended soundly, or the simplest that ties with it."}, "in_the_perfect_crystal": [{"form": "in place of Ti", "r²SCAN": {"site_without_the_guest": {"neighbours": "10 Si at a mean 2.67 Å and 4 Ti at a mean 3.19 Å", "Voronoi_volume_A3": 14.0}, "guest_to_neighbours_A": {"Si": [2.58, 2.58, 2.58, 2.58, 2.75, 2.76, 2.76, 2.76, 2.79, 2.8], "Ti": [3.18, 3.18, 3.19, 3.19]}, "guest_Voronoi_volume_A3": 14.4, "largest_move_of_the_host_A": 0.04, "guest_Bader_charge_e": 0.88}}], "at_the_boundary": [{"form": "in place of Ti, 0.4 Å from the plane", "such_places_per_nm2": 2.74, "r²SCAN": {"site_without_the_guest": {"neighbours": "10 Si at a mean 2.65 Å and 4 Ti at a mean 3.20 Å", "Voronoi_volume_A3": 14.0}, "guest_to_neighbours_A": {"Si": [2.58, 2.6, 2.62, 2.64, 2.66, 2.68, 2.7, 2.72, 2.77, 2.82], "Ti": [3.15, 3.15, 3.23, 3.26]}, "guest_Voronoi_volume_A3": 14.4, "largest_move_of_the_host_A": 0.06, "guest_Bader_charge_e": 0.89, "segregation_energy_eV": 0.07}}, {"form": "in place of Ti, 3.2 Å from the plane", "such_places_per_nm2": 2.74, "r²SCAN": {"site_without_the_guest": {"neighbours": "10 Si at a mean 2.66 Å and 4 Ti at a mean 3.20 Å", "Voronoi_volume_A3": 14.0}, "guest_to_neighbours_A": {"Si": [2.57, 2.58, 2.59, 2.59, 2.66, 2.73, 2.77, 2.77, 2.81, 2.83], "Ti": [3.14, 3.2, 3.21, 3.21]}, "guest_Voronoi_volume_A3": 14.4, "largest_move_of_the_host_A": 0.05, "guest_Bader_charge_e": 0.88, "segregation_energy_eV": 0.09}}, {"form": "in place of Ti, 3.6 Å from the plane (the tightest site)", "such_places_per_nm2": 2.74, "r²SCAN": {"site_without_the_guest": {"neighbours": "10 Si at a mean 2.66 Å and 4 Ti at a mean 3.22 Å", "Voronoi_volume_A3": 13.9}, "guest_to_neighbours_A": {"Si": [2.58, 2.58, 2.59, 2.6, 2.65, 2.7, 2.75, 2.78, 2.79, 2.83], "Ti": [3.17, 3.2, 3.22, 3.25]}, "guest_Voronoi_volume_A3": 14.3, "largest_move_of_the_host_A": 0.05, "guest_Bader_charge_e": 0.87, "segregation_energy_eV": 0.13}}, {"form": "in place of Ti, 2.6 Å from the plane", "such_places_per_nm2": 2.74, "r²SCAN": {"site_without_the_guest": {"neighbours": "10 Si at a mean 2.67 Å and 4 Ti at a mean 3.19 Å", "Voronoi_volume_A3": 14.1}, "guest_to_neighbours_A": {"Si": [2.56, 2.58, 2.59, 2.6, 2.72, 2.74, 2.76, 2.77, 2.81, 2.85], "Ti": [3.11, 3.2, 3.2, 3.22]}, "guest_Voronoi_volume_A3": 14.4, "largest_move_of_the_host_A": 0.04, "guest_Bader_charge_e": 0.89, "segregation_energy_eV": 0.15}}, {"form": "in place of Ti, 1.3 Å from the plane", "such_places_per_nm2": 2.74, "r²SCAN": {"site_without_the_guest": {"neighbours": "9 Si at a mean 2.62 Å and 5 Ti at a mean 3.17 Å", "Voronoi_volume_A3": 14.0}, "guest_to_neighbours_A": {"Si": [2.54, 2.57, 2.58, 2.59, 2.64, 2.66, 2.71, 2.74, 2.79], "Ti": [3.14, 3.14, 3.14, 3.19, 3.23]}, "guest_Voronoi_volume_A3": 14.4, "largest_move_of_the_host_A": 0.06, "guest_Bader_charge_e": 0.84, "segregation_energy_eV": 0.19}}, {"form": "in place of Ti, 1.0 Å from the plane", "such_places_per_nm2": 2.74, "r²SCAN": {"site_without_the_guest": {"neighbours": "9 Si at a mean 2.63 Å and 5 Ti at a mean 3.28 Å", "Voronoi_volume_A3": 14.2}, "guest_to_neighbours_A": {"Si": [2.56, 2.6, 2.6, 2.61, 2.63, 2.68, 2.71, 2.74, 2.77], "Ti": [3.09, 3.14, 3.19, 3.27, 3.71]}, "guest_Voronoi_volume_A3": 14.5, "largest_move_of_the_host_A": 0.07, "guest_Bader_charge_e": 0.84, "segregation_energy_eV": 0.26}}, {"form": "in place of Ti, 1.8 Å from the plane (the roomiest site)", "such_places_per_nm2": 2.74, "r²SCAN": {"site_without_the_guest": {"neighbours": "10 Si at a mean 2.68 Å and 4 Ti at a mean 3.33 Å", "Voronoi_volume_A3": 14.3}, "guest_to_neighbours_A": {"Si": [2.54, 2.55, 2.57, 2.67, 2.72, 2.73, 2.75, 2.82, 2.83, 2.83], "Ti": [3.12, 3.14, 3.25, 3.74]}, "guest_Voronoi_volume_A3": 14.6, "largest_move_of_the_host_A": 0.07, "guest_Bader_charge_e": 0.9, "segregation_energy_eV": 0.39}}], "lowest_form": {"segregation_energy_eV": {"r²SCAN": 0.07, "PBEsol": 0.07, "RPBE": 0.06}, "agreement": "The methods agree on the sign. In r²SCAN, PBEsol and RPBE the guest prefers the bulk. They span 0.01 eV, or 14% of the largest."}, "cohesion": {"method": "The cell is parted at the weakest cut that was found for the clean boundary (others may be as weak) by 13 Å of vacuum, with a dipole correction, and relaxed. The change in the work of separation is the guest's energy on the faces less that in its lowest form at the boundary (Rice and Wang's measure), so a positive one strengthens it and a negative one embrittles it. This is ideal brittle parting, with no plasticity, and it matters only as far as the guest gathers there. r²SCAN relaxed 4 of the potential's forms on the faces.", "lab_check": "Too few measurements could be compared to pass or fail our changes to cohesion in conducting compounds. r²SCAN had the right sign for 0 of 2 guests that mechanical tests find to strengthen NiAl's boundaries, or for 2 of 2 with the guest left where the cut finds it. No other compound was checked.", "with_the_guest_in_its_lowest_form_on_or_just_under_either_face": {"form": "in place of Ti, 2.8 Å beneath the outermost plane of a face that ends in Si and Ti", "r²SCAN": {"site_without_the_guest": {"neighbours": "10 Si at a mean 2.68 Å and 4 Ti at a mean 3.18 Å", "Voronoi_volume_A3": 14.1}, "guest_to_neighbours_A": {"Si": [2.58, 2.58, 2.59, 2.59, 2.75, 2.76, 2.76, 2.78, 2.8, 2.84], "Ti": [3.1, 3.15, 3.22, 3.24]}, "guest_Voronoi_volume_A3": 14.5, "largest_move_of_the_host_A": 0.06, "guest_Bader_charge_e": 0.88, "change_in_work_function_eV": 0.0, "segregation_energy_eV": 0.04}, "change_in_work_of_separation_eV_per_guest": {"r²SCAN": -0.04, "PBEsol": -0.02, "RPBE": -0.03}, "at_this_coverage": {"r²SCAN": {"J_m2": -0.01, "percent_of_the_clean_work": -0.3}}, "agreement": "In r²SCAN, PBEsol and RPBE the value is within 0.05 eV of zero."}, "with_the_guest_left_where_that_cut_finds_it": {"form": "in place of Ti, in the outermost plane of a face that ends in Si and Ti", "r²SCAN": {"site_without_the_guest": {"neighbours": "7 Si at a mean 2.67 Å and 2 Ti at a mean 3.12 Å"}, "guest_to_neighbours_A": {"Si": [2.54, 2.57, 2.58, 2.65, 2.7, 2.74, 2.74], "Ti": [3.02, 3.15]}, "largest_move_of_the_host_A": 0.07, "guest_Bader_charge_e": 0.82, "change_in_work_function_eV": 0.08, "segregation_energy_eV": 0.71}, "change_in_work_of_separation_eV_per_guest": {"r²SCAN": 0.64, "PBEsol": 0.62, "RPBE": 0.6}, "at_this_coverage": {"r²SCAN": {"J_m2": 0.14, "percent_of_the_clean_work": 4.5}}, "agreement": "The methods agree on the sign. In r²SCAN, PBEsol and RPBE it raises the work of this parting, which isn't the easiest. They span 0.04 eV, or 6% of the largest."}}, "structure": {"about": "The lowest form at the boundary, relaxed in r²SCAN, in Å, from the guest outwards. The boundary is normal to z.", "cell": [[6.264, 7.484, 0.0], [-3.506, 7.484, 0.0], [0.0, 0.0, 27.433]], "atoms": "Ta 0.00 0.00 0.00; Si 1.20 2.24 0.49; Si -2.45 -0.45 0.74; Si 2.47 -0.47 0.73; Si 1.36 1.28 -1.87; Si 1.06 -2.44 0.00; Si -1.12 1.08 -2.18; Si -1.23 2.41 0.04; Si 0.07 -1.43 -2.32; Si -1.19 1.02 2.28; Si -0.04 -1.55 2.35; Ti -2.39 -1.10 -1.74; Ti 1.25 0.58 2.83; Ti 2.49 -1.10 -1.75; Ti -1.35 -2.91 0.58; Si -1.15 -3.48 -1.92; Si 2.41 -1.87 2.83; Si -3.52 1.28 -1.82; Si -2.49 -1.87 2.83; Si 0.09 3.08 2.89; Si 1.34 -0.11 -4.01; Si 3.68 2.38 0.05; Si 3.70 1.01 2.26; Si 0.23 4.01 -1.95; Si 3.77 1.07 -2.15; Ti 0.03 4.58 0.56; Ti 0.17 2.36 -3.98; Ti -3.63 0.58 2.84; Ti 1.29 -3.95 -2.23; Ti 1.15 -4.01 2.24; Ti -1.11 -0.50 -4.60; Ti -1.19 -0.56 4.59; Ti 2.53 3.47 2.23; Ti 2.66 3.53 -2.20; Si -0.19 -5.30 0.55; Si -3.55 -0.11 -4.00; Si 0.08 1.59 5.11; Si -2.41 -2.63 -4.06; Si 1.25 -0.94 5.17; Si -1.29 -4.41 2.90; Si 2.48 -2.62 -4.07; Si 0.04 -2.99 -4.58; Si -0.02 -3.03 4.58; Si -2.27 1.98 -4.60; Si -2.37 1.92 4.62; Si 2.51 1.92 4.61; Si 2.44 5.09 0.00; Si 2.62 1.98 -4.60; Ti 3.69 -0.56 4.59; Ti 3.78 -0.50 -4.59; Si 0.16 0.86 -6.33; Si -3.64 -0.94 5.17; Si 1.33 5.94 2.34; Si 1.36 4.45 4.57; Si 1.43 4.50 -4.56; Ti -1.21 -5.12 -3.96; Ti 1.33 -1.63 -6.29; Ti -1.08 4.06 5.14; Si 1.45 6.07 -2.29; Ti -2.46 -3.42 5.14; Si -1.00 3.38 -6.26; Si -2.27 0.51 -6.83; Si -2.36 0.46 6.81; Si 2.52 0.46 6.81; Si -1.11 -2.03 -6.91; Si -1.20 -2.08 6.90; Si 2.61 0.51 -6.82; Ti -3.55 -1.63 -6.29; Ti 0.08 0.06 7.43; Ti 1.34 2.93 6.87; Ti 1.38 7.48 0.01; Ti 1.45 2.99 -6.86; Si -2.37 -4.10 -6.26; Si 1.25 -2.42 7.40; Si -1.30 -5.90 5.11; Si -1.10 2.54 7.47; Ti 0.07 -4.50 -6.86; Ti -0.03 -4.55 6.87; Si 0.17 -0.63 -8.55; Si -3.63 -2.42 7.40; Si 0.18 5.41 6.90; Si 0.27 5.46 -6.91; Ti -1.01 1.86 -8.59; Ti -4.80 0.06 7.43; Si -1.21 -6.63 -6.32; Si 1.34 -3.16 -8.62; Si -2.47 -4.94 7.47; Si 1.37 1.42 9.16; Si 1.44 1.47 -9.15; Ti -2.27 -1.01 -9.13; Ti -2.36 -1.07 9.13; Ti 2.52 -1.07 9.13; Ti 2.61 -1.01 -9.13; Ti 3.88 1.86 -8.58; Si -1.06 1.06 9.66; Si -1.10 -3.49 -9.11; Si 0.08 -1.45 9.72; Si -1.20 -3.55 9.13; Si -3.45 1.46 -9.16; Si -3.51 1.42 9.16; Si 0.18 3.94 9.13; Si 0.28 3.99 -9.11; Si 2.72 4.33 -8.61; Si 3.82 1.06 9.66; Ti 1.25 -3.93 9.75; Ti 2.62 3.56 9.75; Si -0.98 0.30 -10.89; Si 1.55 6.86 -8.55; Ti 0.16 -2.15 -10.89; Si -2.18 2.84 -10.83; Si 1.47 -0.03 -11.39; Si 1.35 -0.15 11.43; Si 2.70 2.84 -10.82; Si 1.45 6.03 9.72; Si 3.90 0.30 -10.89; Ti 0.13 2.39 11.51; Ti 0.26 2.45 -11.50; Si -3.42 -0.03 -11.39; Si -2.29 -2.58 -11.45; Si -3.54 -0.15 11.43; Si 2.60 -2.58 -11.45; Ti -1.08 -0.46 11.97; Si -2.36 -2.64 11.56; Si 2.53 -2.64 11.56; Si -2.33 1.91 11.78; Si 2.56 1.91 11.78; Ti 1.54 5.33 -10.89; Si 0.06 -2.84 11.89; Ti 3.81 -0.46 11.97; Ti -1.11 -5.04 -11.50; Ti -1.25 -5.10 11.51; Si 1.43 4.64 11.89; Si -1.04 -1.13 -12.99; Ti -2.12 1.34 -13.16; Ti 2.76 1.34 -13.16; Si 3.85 -1.13 -12.99; Si 0.22 -3.75 -13.19; Si 0.35 0.83 -13.71; Si 1.60 3.73 -13.19; Ti 1.42 -1.56 -13.71; Si -0.89 3.54 -13.67; Ti -3.46 -1.56 -13.71; Si -2.27 -3.95 -13.67; Si -1.02 -6.66 -13.71"}, "run_times": ["relaxations with the learned potential PET-MAD, which propose the guest's sites, 3 runs (96 to 144 atoms): 50 to 196 s each on 16 vCPUs (AMD EPYC, Intel Xeon).", "r²SCAN relaxation, 18 runs (96 to 144 atoms): 70 to 871 s each on 8 vCPUs (AMD EPYC, AMD EPYC 9755, Intel Xeon).", "r²SCAN single point, with a search for lower electronic states, in the DFT code, 2 runs (96 atoms): 284 to 313 s each on 8 vCPUs (AMD EPYC).", "PBEsol stresses of the perfect crystal, for its lattice, in the DFT code (6 atoms): 76 s on 16 vCPUs (AMD EPYC).", "PBEsol single point, with a search for lower electronic states, in the DFT code, 2 runs (96 atoms): 175 to 220 s each on 8 vCPUs (AMD EPYC).", "RPBE stresses of the perfect crystal, for its lattice, in the DFT code (6 atoms): 59 s on 16 vCPUs (AMD EPYC).", "RPBE single point, with a search for lower electronic states, in the DFT code, 2 runs (96 atoms): 164 to 209 s each on 8 vCPUs (AMD EPYC, Intel Xeon).", "r²SCAN single point, with a search for lower electronic states, in the DFT code, 2 runs (144 atoms): 28 to 53 s each on one H200.", "r²SCAN single point, with a search for lower electronic states, in the DFT code, 10 runs (144 atoms): 315 to 1,026 s each on 16 vCPUs (AMD EPYC, Intel Xeon).", "PBEsol single point, with a search for lower electronic states, in the DFT code, 3 runs (144 atoms): 191 to 1,086 s each on 16 vCPUs (AMD EPYC, Intel Xeon).", "PBEsol single point, with a search for lower electronic states, in the DFT code (144 atoms): 16 s on one H200.", "RPBE single point, with a search for lower electronic states, in the DFT code, 3 runs (144 atoms): 181 to 812 s each on 16 vCPUs (AMD EPYC, Intel Xeon).", "RPBE single point, with a search for lower electronic states, in the DFT code, 2 runs (144 atoms): 17 to 21 s each on one H200.", "PBEsol single point, with a search for lower electronic states, in the DFT code (144 atoms): 26 s on one H100."]}